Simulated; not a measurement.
{"formula": "Ga4Sb3As", "space_group": "I-42m", "property": "point defect", "of": {"defect": "O on Sb's site", "site": ["Sb", "4d", 0, 0.5, 0.25]}, "method": {"name": "HSE06 supercell at one k-point, with the atoms held where r²SCAN+rVV10 left them after a search in PBEsol, and corrected for its size", "program": "VASP 6.6.1, with our DFT code for the band gap and the permittivities, our DFT code for the step to the valence-band top, and pydefect 0.10.1 for the correction", "known_error": "Twenty donors' levels were 0.13 eV from measured ones on average, but the eight deeper than 0.1 eV were 0.3 off and the worst 1.2. Any check of this hybrid's levels against measurement, here or in the notes, used r²SCAN's step from the supercell's highest filled level to the valence-band top. None was repeated with the hybrid's own step, which is used here. That step is calculated in our DFT code, and is taken to be the same in VASP."}, "notes": ["Only the nearest neighbours are listed, so longer bonds may be left out.", "The remaining notes are on the crystal's structure and ground state.", "Without spin–orbit coupling, a narrow gap in r²SCAN+rVV10 of a compound of Sb, Te, Hg or Tl can be too wide as well as too narrow.", "With spin–orbit coupling a gap in r²SCAN+rVV10 is usually too narrow, so it needn't be nearer the real one than the gap without."], "caution": "Some of these results are doubtful; see the notes after them.", "values": {"host_band_gap_eV": 0.87, "stable_charges": [1, -1], "transition_levels": [{"charges": "+1/-1", "above_valence_band_eV": 0.24, "below_conduction_band_eV": 0.63}]}, "structure": {"cell": {"a": 5.991, "c": 11.97}, "sites": [["Ga", "8i", 0.2371, 0.2371, 0.3794], ["Sb", "2a", 0, 0, 0], ["Sb", "4d", 0, 0.5, 0.25], ["As", "2b", 0, 0, 0.5]], "relaxed_in": "r²SCAN+rVV10", "starting_structure": "a calculated one from the Open Quantum Materials Database"}, "ground_state": {"method": "r²SCAN+rVV10", "program": "our DFT code", "energy_above_hull_meV_per_atom": 15, "magnetic_order": "none"}, "notes_on_the_results": {"notes": ["Charges from +1 to −3 were calculated, in a supercell of 48 atoms whose images lie 11.2 Å apart. There, at one mean-value k-point, away from Γ, VASP relaxed 18 defect structures with PBEsol, and then, with r²SCAN+rVV10, the best at each charge that the defect held. A relaxation stops, often at its first step in the second functional, once it is predicted to gain under 4 meV more in the first or 8 meV in the second, and that gain is counted. One that runs out of steps may have up to 50 meV left. The size correction (after Kumagai and Oba) uses a static permittivity of 14.6, from our DFT code's perturbation theory with r²SCAN. That functional gives this crystal a direct gap of only 0.52 eV, so the permittivity is a rough one, from a coarse k-mesh that avoids the points of high symmetry. Of two sites it is on the one that is lowest at a charge of +1, by 0.46 eV in PBEsol. Its other charges were started only there, and on another site its levels may differ.", "VASP then ran HSE06 on four of the defect's structures and on the perfect cell, with the atoms held. Those are the states that were stable in r²SCAN or might become so, and the hybrid hasn't tested any other charge. The valence-band top is the perfect cell's highest level, moved by HSE06's own step from its k-point to the true top, and the gap of 0.9 eV is HSE06's by our DFT code. These values leave out spin–orbit coupling, which narrows the ground state's gap by 0.19 eV. The step from the perfect cell's highest filled level to the valence-band top is 0.24 eV, by two HSE06 runs in our DFT code on r²SCAN+rVV10's structures: the perfect supercell at its one k-point, and the crystal's own cell on a k-mesh. Having only one k-point shifts that level, usually downwards through the exact exchange, and counting the step from it cancels that error.", "As the Fermi level rises through the gap, the defect's charge goes from +1 to −1. (+1/−1) lies 0.24 eV above the valence-band top and 0.63 eV below the conduction-band bottom. It takes more than one electron at once (negative U), and there the charge 0 lies 0.15 eV higher.", "Counting from the valence-band top, the study from r²SCAN+rVV10's energies, in the same gap, has (0/−1) shallow, about 0.021 eV from the valence-band top by a hydrogen-like model. Not all of that study's levels are settled.", "At a charge of +1, it has 4 Ga at 2.16 to 2.20 Å, where Sb had 4 Ga at 2.63 Å. At a charge of −1, it has 3 Ga at 1.95 to 2.06 Å, where Sb had 4 Ga at 2.63 Å (of which 1 Ga is now 3.29 Å away), and lies 0.9 Å off the site, and one Ga atom has moved 1.3 Å towards the defect's site."]}, "run_times": {"this_property": ["Our DFT code, r²SCAN single point, 2 runs (8 atoms): 8 s (75 k-points) and 8 s (200 k-points) on 4 vCPUs (Intel Xeon 6975P-C).", "Our DFT code, r²SCAN single point with band energies, 3 runs (8 atoms): from 7 s (147 k-points, bands at 3 k-points) to 19 s (147 k-points, bands at 70 k-points) on 4 vCPUs, summing to 34 s.", "Our DFT code, HSE06 single point with band energies (8 atoms, 75 k-points, bands at 1 k-point): 43 s on 16 vCPUs (AMD EPYC).", "Our DFT code, r²SCAN DFPT permittivity and Born charges with their ground state (8 atoms, 75 k-points): 12 min on 4 vCPUs (AMD EPYC).", "Our DFT code, r²SCAN DFPT Γ-point phonons with their ground state (8 atoms, 75 k-points): 5.8 min on 16 vCPUs (AMD EPYC).", "pydefect, finite-size charge corrections, 22 runs: 2 to 3 s each on 4 vCPUs, summing to 48 s.", "Our DFT code, HSE06 single point of the perfect supercell for the step to the valence-band top (48 atoms, 1 k-point): 11 s on 16 vCPUs (Intel Xeon).", "Our DFT code, HSE06 single point with band edges for the step to the valence-band top (8 atoms, 125 k-points): 8 s on 16 vCPUs (Intel Xeon).", "Its runs, timed or not, include those on the perfect crystal, and the semilocal search for the defect's structures."]}}